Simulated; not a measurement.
{"formula": "Ca5MgGa6", "space_group": "Immm", "property": "relaxed structure and formation energy", "method": {"name": "r²SCAN", "program": "dft", "known_error": "On alloys and other crystals with few anions or none in our tests, it missed measured formation enthalpies by 0.05 eV per atom and volumes by 1.5% on average. Its competing phases and elements may have used any of our builds. Put on one zero, their energies agreed within 0.13 meV per atom in nine of ten, but about one magnetic run in fifty ended in another state."}, "notes": ["A learned potential took the relaxation's first steps, and DFT finished it. No distortion of lower symmetry was looked for, except any that an order of spins or orbitals brings, so the crystal may be unstable against one.", "The hull is built from a list of measured and predicted phases of these elements, in the same method. Most of those were relaxed by a learned potential and then loosely by DFT, which in a few left the potential's cell as it was.", "The states at the Fermi level are averaged over about 0.1 eV.", "A label such as Ca1 counts that element's sites, in the structure's order.", "The formation energy is relative to fcc Ca, hcp Mg and α-Ga.", "Our list of phases has no other structure of this formula, so none was compared."], "structure": {"cell": {"a": 5.201, "b": 6.971, "c": 15.335}, "sites": [["Ca", "2a", 0, 0, 0], ["Ca", "4i", 0, 0, 0.3155], ["Ca", "4j", 0.5, 0, 0.1581], ["Mg", "2d", 0.5, 0, 0.5], ["Ga", "4h", 0, 0.2014, 0.5], ["Ga", "8l", 0, 0.2917, 0.1554]], "relaxed_in": "r²SCAN", "before_relaxation": {"source": "a calculated one from the Alexandria database", "space_group": "Immm", "cell": {"a": 5.207, "b": 7.095, "c": 15.37}, "sites": [["Ca", "2a", 0, 0, 0], ["Ca", "4i", 0, 0, 0.3197], ["Ca", "4j", 0.5, 0, 0.1595], ["Mg", "2d", 0.5, 0, 0.5], ["Ga", "4h", 0, 0.2087, 0.5], ["Ga", "8l", 0, 0.2823, 0.1573]]}}, "values": {"formation_energy_eV_per_atom": -0.44, "energy_above_hull_meV_per_atom": 78, "cohesive_energy_eV_per_atom": 2.87, "band_gap_eV": 0.0, "states_at_fermi_level_per_eV_per_atom": 0.31, "unenhanced_sommerfeld_coefficient_mJ_per_K2_per_mol_of_atoms": 0.73, "density_g_per_cm3": 3.84, "volume_Å3_per_atom": 23.17, "magnetic_order": "none", "dimensions_of_bonding": 3, "is_polar": false, "nearest_neighbours_Å": {"Mg–Ga": 2.79, "Ga–Ga": 2.81, "Ca–Ga": 3.01}, "neighbours": {"Ca1": "8 Ga (4 at 3.13 and 4 at 3.33 Å), 2 Mg at 3.49 Å and 4 Ca at 3.56 Å", "Ca2": "8 Ga (4 at 3.01, 2 at 3.16 and 2 at 3.19 Å) and 4 Ca (2 at 3.51 and 2 at 3.55 Å)", "Ca3": "8 Ga (2 at 3.20, 2 at 3.21 and 4 at 3.30 Å) and 6 Ca (2 at 3.51, 2 at 3.55 and 2 at 3.56 Å)", "Mg": "8 Ga (4 at 2.79 and 4 at 2.96 Å) and 2 Ca at 3.49 Å", "Ga1": "1 Ga at 2.81 Å, 2 Mg at 2.96 Å and 6 Ca (2 at 3.16, 2 at 3.20 and 2 at 3.33 Å)", "Ga2": "1 Mg at 2.79 Å, 1 Ga at 2.90 Å and 7 Ca at 3.01 to 3.30 Å"}, "lowest_mixture_of_other_formulas": [{"formula": "CaGa", "space_group": "Cmcm", "share_of_atoms": 0.417, "formation_energy_eV_per_atom": -0.534, "structure_is_from": "the Materials Project"}, {"formula": "Ca3Ga5", "space_group": "Cmcm", "share_of_atoms": 0.333, "formation_energy_eV_per_atom": -0.588, "structure_is_from": "the Materials Project"}, {"formula": "CaMgGa", "space_group": "P-62m", "share_of_atoms": 0.25, "formation_energy_eV_per_atom": -0.395, "structure_is_from": "Alexandria"}], "energy_above_that_mixture_meV_per_atom": 78}, "notes_on_the_results": {"notes": ["No moments survive from a start with parallel spins."]}, "run_times": {"relaxation_and_ground_state": ["The learned potential PET-MAD, first guess at the structure, which DFT may not use (12 atoms): 9 s on 4 vCPUs (Intel Xeon).", "r²SCAN single point, 3 runs (12 atoms): from 13 s (135 k-points, light settings) to 20 s (135 k-points, spin-polarised, light settings) on 4 vCPUs (AMD EPYC), summing to 52 s.", "r²SCAN single point (12 atoms, 320 k-points): 7 s on 16 vCPUs (AMD EPYC).", "r²SCAN relaxation (12 atoms, 144 k-points, 4 steps): 11 s on 16 vCPUs (AMD EPYC).", "r²SCAN single point with band energies (12 atoms, 160 k-points, bands at 162 k-points): 22 s on 16 vCPUs (AMD EPYC).", "Together these used 15 vCPU-minutes."]}}